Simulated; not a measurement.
{"formula": "LiInRh4O8", "space_group": "F-43m", "property": "Seebeck coefficient against doping and temperature", "of": {"carriers": "holes"}, "method": {"name": "Boltzmann equation at a constant relaxation time, on HSE06's bands with spin–orbit coupling, as our own script fitted them to its levels and r²SCAN's", "program": "The DFT code and BoltzTraP2 26.3.1", "known_error": "In our tests on 16 doped crystals with gaps under 1 eV in r²SCAN, it missed 66 measured coefficients by 20 μV/K in the median, and nine in ten by under 70."}, "notes": ["BoltzTraP2 interpolated the bands from 56 k-points that symmetry leaves distinct, and misses further points near the edges by about 1 meV.", "Each mass is that of one parabolic band with as many holes and the same conductivity or Seebeck coefficient.", "While one sign of carrier conducts, the coefficient depends on how the relaxation time changes with energy, and not on its length. The second set of values has scattering in proportion to the density of states, which in doped crystals missed measurements by more, nearly always falling short, and sometimes had the wrong sign.", "Doping only moves the Fermi level in the static crystal's bands, which is crude at 10²¹ per cm³. Phonon drag and polarons are left out, and whether the crystal can be so doped or so heated isn't calculated.", "The remaining notes are on the crystal's structure and ground state.", "The gap of an oxide of Zn, Cd, In or tetravalent Sn in r²SCAN is often half the real one."], "caution": "Some of these results are doubtful; see the notes after them.", "structure": {"cell": {"a": 8.648}, "sites": [["Li", "4a", 0, 0, 0], ["In", "4c", 0.25, 0.25, 0.25], ["Rh", "16e", 0.6272, 0.6272, 0.6272], ["O", "16e", 0.3885, 0.3885, 0.3885], ["O", "16e", 0.8615, 0.8615, 0.8615]], "relaxed_in": "r²SCAN", "starting_structure": "a calculated one from the Materials Cloud three-dimensional crystals database, as copied in the data set Massive Atomic Diversity"}, "values": {"net_doping_per_cm3": [1e+18, 1e+19, 1e+20, 1e+21], "seebeck_coefficient_microvolt_per_K": {"300 K": [763, 564, 367, 181], "600 K": [851, 652, 454, 259], "900 K": [888, 690, 491, 294]}, "seebeck_coefficient_with_scattering_by_density_of_states_microvolt_per_K": {"300 K": [697, 498, 302, 118], "600 K": [796, 597, 399, 207], "900 K": [852, 654, 456, 260]}, "conductivity_over_relaxation_time_1e18_per_ohm_m_s": {"300 K": [0.0091, 0.091, 0.9, 8.2], "600 K": [0.0062, 0.062, 0.61, 5.8], "900 K": [0.0047, 0.047, 0.47, 4.6]}, "fermi_level_below_the_valence_band_top_eV": {"300 K": [-0.17, -0.11, -0.05, 0.02], "600 K": [-0.4, -0.28, -0.16, -0.04], "900 K": [-0.65, -0.48, -0.3, -0.11]}, "conductivity_mass_in_electron_masses": {"300 K": [3.1, 3.1, 3.1, 3.4], "600 K": [4.6, 4.6, 4.6, 4.8], "900 K": [6.0, 6.0, 6.0, 6.2]}, "seebeck_mass_in_electron_masses": {"300 K": [8.0, 8.1, 8.1, 8.1], "600 K": [7.9, 8.0, 7.9, 7.9], "900 K": [7.1, 7.1, 7.1, 7.0]}, "highest_power_factor_over_relaxation_time_1e10_W_per_m_K2_s": {"300 K": 27, "600 K": 39, "900 K": 39}, "doping_at_that_power_factor_per_cm3": {"300 K": 1e+21, "600 K": 1e+21, "900 K": 1e+21}, "seebeck_coefficient_at_that_power_factor_microvolt_per_K": {"300 K": 181, "600 K": 259, "900 K": 294}, "gap_of_these_bands_eV": 2.36}, "ground_state": {"method": "r²SCAN", "program": "dft", "energy_above_hull_meV_per_atom": 5, "magnetic_order": "none"}, "notes_on_the_results": {"notes": ["The bands are r²SCAN's, corrected by a fit to HSE06's own levels at 34 k-points. Near the edges the fit misses a point that is left out of it by about 3 meV, on average.", "The bands have a gap of 2.36 eV, against a gap of 0.94 eV in r²SCAN with spin–orbit coupling.", "Within 0.3 eV of their top, the valence bands have maxima at X (3 valleys, shared by 2 bands), at a point near k = (1, 0.33, 0) (3 valleys, in one spin–orbit branch, 0.12 eV lower), at X (3 valleys, in one spin–orbit branch, 0.15 eV lower), at a point near k = (1, 0.24, 0.24) (12 valleys, in one spin–orbit branch, 0.17 eV lower) and further off at other points. Here k is in the reciprocal axes of the conventional cell. Valleys with a barrier of under 15 meV between them count as one. Where the coupling parts the spins, a valley that is named for a point may lie beside it.", "The highest power factor is sought among the dopings of 10¹⁷ to 10²¹ per cm³ that give the coefficient the carriers' own sign, and leave the Fermi level within 0.5 eV of the gap. At 300, 600 and 900 K it is still rising at one of those limits."]}, "run_times": {"this_property": ["r²SCAN+SOC single point with band energies, 3 runs (14 atoms, 5×5×5 k-mesh): from 9 s (bands at 16 k-points) to 16 s (bands at 44 k-points) on 16 vCPUs (AMD EPYC), summing to 35 s.", "r²SCAN+SOC single point with band energies, 2 runs (14 atoms, 5×5×5 k-mesh, bands at 4 k-points): 18 to 41 s each on 4 vCPUs (Intel Xeon).", "Gaussian-process model of a hybrid's correction to the bands, 3 runs: 1 to 2 s each on 4 vCPUs (AMD EPYC), summing to 5 s.", "HSE06+SOC single point with band energies, 2 runs (14 atoms, 3×3×3 k-mesh, light settings): 84 s (bands at 12 k-points) and 1.9 min (bands at 18 k-points) on 16 vCPUs (AMD EPYC).", "BoltzTraP2, band interpolation and Boltzmann transport (14 atoms, 26 bands, 56 irreducible k-points): 9 s on 4 vCPUs (AMD EPYC).", "BoltzTraP2, band interpolation and search for valleys (14 atoms, 26 bands, 56 irreducible k-points): 3 s on 4 vCPUs (AMD EPYC).", "Together these used 67 vCPU-minutes."]}}